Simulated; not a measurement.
{"formula": "BiSbO3", "space_group": "C2/c", "property": "relaxed structure and formation energy", "method": {"name": "r²SCAN", "program": "dft", "known_error": "On oxides and halides in our tests, it missed measured formation enthalpies by 0.07 eV per atom and volumes by 1% on average. Its competing phases and elements may have used any of our builds. Put on one zero, their energies agreed within 0.13 meV per atom in nine of ten, but about one magnetic run in fifty ended in another state."}, "notes": ["A learned potential took the relaxation's first steps, and DFT finished it. No distortion of lower symmetry was looked for, except any that an order of spins or orbitals brings, so the crystal may be unstable against one.", "The values with spin–orbit coupling rest on a further run, with no atom moved. All the others leave it out. In our tests on four compounds of Pb, formation energies lay 0.12 eV per atom below measured enthalpies on average without the coupling, and 0.03 below with it.", "The hull is built from a list of measured and predicted phases of these elements, in the same method. Most of those were relaxed by a learned potential and then loosely by DFT, which in a few left the potential's cell as it was.", "Without spin–orbit coupling, which lowers free atoms of Tl, Pb, Bi and Po, the cohesive energy is too high.", "A label such as Bi1 counts that element's sites, in the structure's order.", "The formation energy is relative to rhombohedral Bi, rhombohedral Sb and O₂ molecules.", "With spin–orbit coupling a gap in r²SCAN is usually too narrow, so it needn't be nearer the real one than the gap without."], "values": {"formation_energy_eV_per_atom": -1.258, "energy_above_hull_meV_per_atom": 114, "cohesive_energy_eV_per_atom": 3.93, "band_gap_eV": 2.45, "gap_is_direct": true, "least_direct_gap_eV": 2.45, "density_g_per_cm3": 7.31, "volume_Å3_per_atom": 17.21, "magnetic_order": "none", "formation_energy_with_spin_orbit_eV_per_atom": -1.152, "band_gap_with_spin_orbit_eV": 1.99, "least_direct_gap_with_spin_orbit_eV": 1.99, "dimensions_of_bonding": 3, "is_polar": false, "nearest_neighbours_Å": {"Sb–O": 1.97, "Bi–O": 2.28}, "neighbours": {"Bi1": "6 O (2 at 2.38, 2 at 2.39 and 2 at 2.40 Å) [BiO₆ octahedron, angles 69 to 111°]", "Bi2": "6 O (2 at 2.28, 2 at 2.41 and 2 at 2.42 Å)", "Sb": "4 O (3 at 1.97 to 2.01 and 1 at 2.88 Å) [SbO₃ trigonal pyramid; 1 more O at 3.15 Å]", "O1": "2 Sb at 2.01 and 2.88 Å and 2 Bi at 2.28 and 2.39 Å", "O2": "1 Sb at 2.00 Å and 2 Bi at 2.40 and 2.42 Å", "O3": "1 Sb at 1.97 Å and 2 Bi at 2.38 and 2.41 Å"}, "shortest_distances_of_other_pairs_Å": {"Bi–Sb": 3.33}, "lowest_mixture_of_other_formulas": [{"formula": "BiSbO4", "space_group": "C2/c", "share_of_atoms": 0.72, "formation_energy_eV_per_atom": -1.516, "structure_is_from": "the Materials Project"}, {"formula": "Sb2O3", "space_group": "Fd-3m", "share_of_atoms": 0.2, "formation_energy_eV_per_atom": -1.406, "structure_is_from": "the Materials Project"}, {"formula": "Bi", "share_of_atoms": 0.08}], "energy_above_that_mixture_meV_per_atom": 114}, "structure": {"cell": {"a": 10.721, "b": 6.058, "c": 10.968, "beta": 104.96}, "sites": [["Bi", "4c", 0.25, 0.25, 0], ["Bi", "4e", 0, 0.238, 0.25], ["Sb", "8f", 0.1314, 0.3323, 0.6403], ["O", "8f", 0.0757, 0.3583, 0.086], ["O", "8f", 0.1399, 0.4459, 0.8135], ["O", "8f", 0.1969, 0.075, 0.3754]], "relaxed_in": "r²SCAN", "before_relaxation": {"source": "a calculated one from the Alexandria database", "space_group": "C2/c", "cell": {"a": 10.831, "b": 6.342, "c": 11.069, "beta": 106.79}, "sites": [["Bi", "4c", 0.25, 0.25, 0], ["Bi", "4e", 0, 0.2449, 0.25], ["Sb", "8f", 0.1361, 0.3487, 0.641], ["O", "8f", 0.0771, 0.3524, 0.0841], ["O", "8f", 0.1451, 0.4552, 0.8161], ["O", "8f", 0.1899, 0.0587, 0.3704]]}}, "notes_on_the_results": {"notes": ["Through its 6 O, each Bi shares edges with 2 Sb, and corners with 6 Bi (Bi–O–Bi 134 to 140°) and 4 Sb. Through its 4 O, Sb shares edges with 2 Bi and 1 Sb, and corners with 4 Bi.", "Another structure of this formula, one built by analogy with a form of SbAsO₃, in space group P2_1/c, lies 47 meV per atom below the crystal. That structure has a formation energy of −1.305 eV per atom and 18.4 Å³ per atom, and is listed with 20 atoms in its primitive cell. On its own mesh of k-points, that structure's gap is 3.3 eV in r²SCAN.", "No moments survive from a start with parallel spins.", "The band gap is direct, at the zone-boundary point k = (1, 0, 0). Here k is in the reciprocal axes of the conventional cell.", "Without spin–orbit coupling, a wide gap in r²SCAN of an oxide of Bi is typically within about 10% of the measured edge of absorption."]}, "run_times": {"relaxation_and_ground_state": ["The learned potential PET-MAD, first guess at the structure, which DFT may not use (20 atoms): 11 s on 4 vCPUs (AMD EPYC).", "r²SCAN single point, 2 runs (20 atoms): 16 s (24 k-points) and 22 s (30 k-points, spin-polarised) on 4 vCPUs (Intel Xeon).", "r²SCAN single point (20 atoms, 108 k-points): 7 s on 16 vCPUs (AMD EPYC).", "r²SCAN relaxation (20 atoms, 30 k-points, 8 steps): 11 s on 16 vCPUs (AMD EPYC).", "r²SCAN single point with band energies (20 atoms, 30 k-points, bands at 62 k-points): 9 s on 16 vCPUs (AMD EPYC).", "r²SCAN single point with band energies (20 atoms, 30 k-points, bands at 5 k-points): 14 s on 4 vCPUs (Intel Xeon).", "r²SCAN+SOC single point with band energies, 2 runs (20 atoms, 24 k-points): 14 s (bands at 11 k-points) and 29 s (with a search for the band edges over many further k-points) on 16 vCPUs.", "Together these used 23 vCPU-minutes."]}}